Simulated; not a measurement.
{"formula": "Pd2AuF6", "space_group": "C2/m", "property": "orbital make-up of the electronic states", "method": {"name": "r²SCAN+rVV10, with Löwdin's projections of the states", "program": "our DFT code", "known_error": "In our tests on 61 crystals, our DFT code and VASP agreed within 0.05 eV on a centre and 1 point on a share nine times in ten, but another choice of orbitals often changes a share by 10 to 60% of itself, and typically moves a centre by 0.1 eV, or by 0.3 for an early metal's d and 0.7 for a metal's p."}, "notes": ["Our DFT code projects the states on free atoms' orbitals, made orthogonal by Löwdin's method, and our own script averages over energy, so counts and shares are approximate.", "A shell's centre is the mean energy of the middle 80% of its filled states, over all its element's atoms, and its marks are the means around their 10% and 90% points. Its count includes its share of the bonds, so a formally empty shell has one too.", "What a shell has below the lowest energy that is counted, as in the 2s bands of N, O and F, is left out, so its count can be short.", "Energies are from the valence-band top, and states are counted down to −12 eV. A shell may have gaps between its marks, so its centre is a mean and needn't be a level. Weight in a distant band can pull a mark far out, and the centre too.", "The shares of the highest filled and the lowest empty state are means over any states that are degenerate with them. Those within 0.3 eV can differ, since a flatter band nearby can outweigh that state.", "The rest of the states lies in shells that aren't named, such as most elements' outer s, or in no orbital, as between the atoms. Most metals' empty p shells aren't projected on, so their neighbours' counts and shares take in part of that weight.", "These states are calculated without spin–orbit coupling, which would split Au 5d.", "The remaining notes are on the crystal's structure and ground state.", "Without a U, the gap in r²SCAN+rVV10 of a compound with moments on an open d shell can be several times too narrow.", "r²SCAN+rVV10 can choose the wrong magnetic order, or give one to a crystal that really has none."], "structure": {"cell": {"a": 12.371, "b": 6.84, "c": 3.285, "beta": 97.75}, "sites": [["Pd", "4e", 0.25, 0.25, 0], ["Au", "2c", 0, 0, 0.5], ["F", "4i", 0.2397, 0, 0.3027], ["F", "8j", 0.0939, 0.2313, 0.7862]], "relaxed_in": "r²SCAN+rVV10", "starting_structure": "a calculated one from the Alexandria database"}, "values": {"filled_shells": {"Pd 4d": {"electrons_per_atom": 8.4, "centre_eV": -1.93, "lower_mark_eV": -6.3, "upper_mark_eV": -0.7}, "Au 5d": {"electrons_per_atom": 9.2, "centre_eV": -3.2, "lower_mark_eV": -6.3, "upper_mark_eV": -1.6}, "F 2p": {"electrons_per_atom": 5.6, "centre_eV": -5.14, "lower_mark_eV": -7.1, "upper_mark_eV": -2.3}}, "shares_within_0.3_eV_of_the_valence_band_top_percent": {"Pd 4d": 67, "F 2p": 19, "Au 5d": 9, "the rest": 6}, "shares_within_0.3_eV_of_the_conduction_band_bottom_percent": {"Au 5d": 45, "F 2p": 30, "Pd 4d": 20, "the rest": 5}, "shares_of_the_highest_filled_state_percent": {"Pd 4d": 62, "F 2p": 22, "Au 5d": 12, "the rest": 5}, "shares_of_the_lowest_empty_state_percent": {"Au 5d": 44, "F 2p": 30, "Pd 4d": 21, "the rest": 5}}, "ground_state": {"method": "r²SCAN+rVV10", "program": "our DFT code", "energy_above_hull_meV_per_atom": 150, "magnetic_order": "antiferromagnetic"}, "run_times": {"this_property": ["Our DFT code, r²SCAN+rVV10 single point with density of states (18 atoms, 5×5×5 k-mesh, 900-point k-mesh for the density of states, spin-polarised): 46 s on 16 vCPUs (AMD EPYC)."]}}